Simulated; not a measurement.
{"formula": "Ba2Sc2Sb2As", "space_group": "I4/mmm", "property": "electric field gradients and quadrupole couplings", "method": {"name": "r²SCAN+rVV10", "program": "dft", "known_error": "In our tests on 74 crystals, 83 quadrupole couplings of various elements lay typically 10% from the measured ones, and within 25% four times in five, though small ones can be far off."}, "notes": ["The gradients are for atoms at rest. Vzz is the tensor's principal value of largest size. A coupling is the size of eQVzz/h, for the isotope's tabulated quadrupole moment Q (Stone, IAEA, INDC(NDS)-0833, 2021).", "Spin–orbit coupling is left out, which can move the gradients at and beside Sb. In our tests it moved some heavy elements' by next to nothing, and Bi's in Bi₂Se₃ by over half."], "caution": "Some of these results are doubtful; see the notes after them.", "values": {"sites": {"Ba": {"Vzz_1e21_V_per_m2": -9.3, "asymmetry": 0.0, "isotope": "137Ba", "quadrupole_coupling_size_MHz": 53.1, "highest_NQR_line_MHz": 26.5}, "Sc": {"Vzz_1e21_V_per_m2": -8.08, "asymmetry": 0.26, "isotope": "45Sc", "quadrupole_coupling_size_MHz": 43.0, "highest_NQR_line_MHz": 9.15}, "Sb": {"Vzz_1e21_V_per_m2": -2.36, "asymmetry": 0.0, "isotope": "121Sb", "quadrupole_coupling_size_MHz": 30.9, "highest_NQR_line_MHz": 9.28}, "As": {"Vzz_1e21_V_per_m2": 6.18, "asymmetry": 0.0, "Vzz_axis": "along c", "isotope": "75As", "quadrupole_coupling_size_MHz": 46.5, "highest_NQR_line_MHz": 23.2}}}, "structure": {"cell": {"a": 5.041, "c": 17.636}, "sites": [["Ba", "4e", 0, 0, 0.1763], ["Sc", "4c", 0, 0.5, 0], ["Sb", "4e", 0, 0, 0.3837], ["As", "2a", 0, 0, 0]], "relaxed_in": "r²SCAN+rVV10", "starting_structure": "a calculated one from the Alexandria database"}, "ground_state": {"method": "r²SCAN+rVV10", "program": "dft", "energy_above_hull_meV_per_atom": 95, "magnetic_order": "none"}, "notes_on_the_results": {"notes": ["By Löwdin's projections, As's p orbital along the axis of Vzz holds 1.32 electrons, and the two across it 1.38 each on average. These counts move charge from anions to cations, so they compare only between sites with like neighbours, and to about 0.03 electron. In our tests an imbalance of under 0.2 electron followed the gradient poorly.", "At Ba, Sc and Sb, a coarser mesh of k-points may change the gradient by up to a quarter, or by 0.04 × 10²¹ V/m² where it is small."]}, "run_times": {"this_property": ["r²SCAN+rVV10 single point with electric field gradients, 2 runs (7 atoms): 8 s (972 k-points) and 17 s (1,728 k-points) on 16 vCPUs (AMD EPYC).", "r²SCAN+rVV10 single point (7 atoms, 392 k-points): 29 s on 4 vCPUs (Intel Xeon).", "Together these used 8.6 vCPU-minutes."]}}